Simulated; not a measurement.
{"step": "cyclo[C(CH2CH2)CHCHCHCH]* → cyclo[C(CHCH2)CHCHCHCH]* + H*", "face": "Ru(10-11)", "about": "Part of a network of reactions for the thermal atomic layer deposition of Ru on itself. The slab was cut from the crystal at rev-vdW-DF2's lattice (a = 2.711, c = 4.276 Å), and is 6.5 Å thick, with its lowest 50% of atoms held. In rev-vdW-DF2 its surface energy is 10% above that of the lowest face that was tried, (0001). In rev-vdW-DF2's tests of this slab with Cl, CO and an adatom, a finer k-mesh than the energies' moved an energy of adsorption by up to 0.02 eV (1.0%), a wider cell (where the site was the same) by 0.008 eV (0.4%), and more held layers by 0.09 eV (4.8%), where the percentages are of those energies' mean size.", "method": "Plane-wave PAW DFT in our DFT code. rev-vdW-DF2 made the structures and vibrations, from starts that learned potentials proposed, and r²SCAN+rVV10, optB88-vdW and RPBE are single points on those structures. optB88-vdW is close kin to rev-vdW-DF2, so their agreement shows little, and RPBE has no dispersion, so it binds large fragments too weakly. A star marks what is adsorbed. Each fragment is alone in its cell on a clean face, where a film that grows is crowded and rough. Energies are electronic, with no zero-point energy unless they say so. The slab is Ru56, with its lowest 28 atoms held, in a cell of 0.93 nm² by 22.5 Å, with a dipole correction. Its k-mesh is 2×2 shifted for structures and 3×3 for energies, which are extrapolated from a Gaussian smearing of 0.2 eV. Each energy had a search for lower electronic states. rev-vdW-DF2's also tested for a magnet, and the other methods have spin only where it found one. Wavenumbers are with the slab held still, so by the reduced mass the stretch of a bond to one of its atoms is too low, by up to about half where that atom is much the lighter. Reactants and products are each at their lowest found, and apart, from runs that aren't among those timed here. Atoms count as bonded within 1.22 times the sum of their covalent radii plus 0.1 Å, and hollows of different stacking aren't told apart.", "search": "The learned potential PET-MAD began 18 scans and 40 guesses with the bonds half made, and refined the lowest, which it also tried at 24 other places. Another learned potential climbed from 32 copies of the lowest tops. DFT tried 3 of the lowest paths, and a lower one may exist. Moves between sites and conformers are taken to be faster than the step. One calculator jumped between all these structures, which is the likely cause of any warning on its trajectory's energy.", "known_errors": ["Against 15 barriers of small molecules on Ru, Rh, Ir and NiAl, derived from measurements (three are those of functionals that match molecular beams, one of them RPBE), the mean absolute error was 0.41 eV (46% of the mean size) in rev-vdW-DF2, 0.50 (55%) in r²SCAN+rVV10, 0.35 (39%) in optB88-vdW and 0.16 (18%) in RPBE. On average rev-vdW-DF2 put the 7 from the gas 0.56 eV (77%) too low, the 5 splittings on the surface 0.29 eV (31%) too low and the 3 recombinations 0.28 eV (22%) too high. In rev-vdW-DF2, 29 differences between them of over 0.2 eV (0.87 on average) were 58% off, and 86% had the right sign. So rev-vdW-DF2 missed our pass mark (0.2 eV and 25%, with differences under 50% off and 85% right in sign). RPBE met it. Trends between faces are barely tested. No measured case had a halogen, a precursor or a large ligand, or was on Mo or a silicide.", "A random 162 steps were searched again on PET-MAD alone, about three times as hard and from another seed. In rev-vdW-DF2 its top was over 0.1 eV lower (about 14% of a typical barrier) in 24, and that much higher in 11. Only 10 of the lower ones were converged saddles that lead to the products, and those were at most 0.5 eV lower.", "As a test of the program alone, VASP made r²SCAN+rVV10 single points on the same structures for 1099 steps of smaller fragments without spin. Its barriers differed from our DFT code's by a mean 0.004 eV (0.6% of their mean size), and by at most 0.03."], "outcome": "The top is a saddle that was converged on DFT's forces, with a negative curvature along its mode. DFT relaxations from its two sides gave the structures before and after it. Those could stop at 0.05 eV/Å, so either may be a shelf and no true minimum.", "top_above_the_reactants_eV": {"rev-vdW-DF2": 0.27, "r²SCAN+rVV10": 0.29, "optB88-vdW": 0.28, "RPBE": 0.27, "range": "0.02 eV, 7% of their mean size (0.02 eV without RPBE)"}, "reaction_energy_eV": {"rev-vdW-DF2": -0.75, "r²SCAN+rVV10": -0.83, "optB88-vdW": -0.72, "RPBE": -0.65, "range": "0.18 eV, 24% of their mean size (0.11 eV without RPBE)", "signs": "agree"}, "rates": {"about": "By transition-state theory, at kT/h over the highest in free energy of the top and the two sides, with no tunnelling, diffusion or count of equivalent paths. Where two fragments meet, a constant is per site, and is to be multiplied by both coverages. The adsorbate's atoms vibrate harmonically on a rigid slab, with imaginary modes and those under 50 cm⁻¹ raised to that, which understates the entropy of what is loosely bound.", "°C": [200, 300, 400], "forward": {"rev-vdW-DF2_zero_point_change_to_the_top_eV": -0.12, "rev-vdW-DF2_prefactor_over_the_top_at_300_°C_per_s": "9.6e+12", "log10_rate_constant_per_s": {"rev-vdW-DF2": [11.3, 11.6, 11.9], "r²SCAN+rVV10": [11.0, 11.4, 11.7], "optB88-vdW": [11.2, 11.5, 11.8], "RPBE": [11.3, 11.6, 11.9], "range": [0.3, 0.2, 0.2], "range_without_RPBE": [0.3, 0.2, 0.2]}}, "backward": {"rev-vdW-DF2_zero_point_change_to_the_top_eV": 0.02, "rev-vdW-DF2_prefactor_over_the_top_at_300_°C_per_s": "1.0e+13", "log10_rate_constant_per_s": {"rev-vdW-DF2": [2.0, 3.9, 5.3], "r²SCAN+rVV10": [0.8, 3.0, 4.5], "optB88-vdW": [2.1, 4.1, 5.4], "RPBE": [2.9, 4.7, 6.0], "range": [2.1, 1.7, 1.5], "range_without_RPBE": [1.3, 1.1, 0.9]}}}, "in_rev-vdW-DF2": {"apart": {"cyclo[C(CH2CH2)CHCHCHCH]*": "C to 2 Ru (×3); H to 1 Ru; C to 1 Ru (×3)", "cyclo[C(CHCH2)CHCHCHCH]*": "C to 2 Ru; C to 1 Ru (×5)", "H*": "H to 3 Ru"}, "along_the_path": {"before": {"eV_against_the_top_on_the_structures_mesh": -0.14, "parting_C4–H6_Å": 1.16, "bonded": "C to 1 Ru (×6); H to 1 Ru"}, "top": {"eV_against_the_top_on_the_structures_mesh": 0.0, "parting_C4–H6_Å": 1.42, "bonded": "C to 1 Ru (×7); H to 1 Ru"}, "after": {"eV_against_the_top_on_the_structures_mesh": -0.76, "parting_C4–H6_Å": 2.75, "bonded": "C to 1 Ru (×7); H to 2 Ru"}}, "at_the_top": {"bonds_to_the_slab_Å": {"C1–Ru(s)": [2.15], "C4–Ru(s)": [2.3], "H6–Ru(s)": [1.72], "C7–Ru(s)": [2.35], "C8–Ru(s)": [2.18], "C10–Ru(s)": [2.3], "C12–Ru(s)": [2.27], "C14–Ru(s)": [2.15]}, "own_bonds_Å": {"C1–C4": 1.5, "C4–C7": 1.49, "C7–C8": 1.44, "C8–C10": 1.47, "C10–C12": 1.43, "C7–C14": 1.48, "C12–C14": 1.48}, "bader_charge_e": -0.61, "bader_charges_e": {"C1": -0.19, "C4": -0.09, "C7": -0.09, "C8": -0.12, "C10": -0.11, "C12": -0.12, "C14": -0.13}, "work_function_eV": {"clean": 5.2, "with_it": 4.15}, "d_band_centre_of_the_bonded_atoms_when_clean_eV": -1.38, "largest_move_of_a_slab_atom_Å": 0.12, "wavenumbers_cm-1": "843i 98 102 137 216 280 337 362 402 417 501 553 568 589 647 701 716 740 753 786 845 866 949 964 968 1000 1025 1056 1085 1114 1181 1236 1274 1302 1330 1372 1384 1763 2871 2874 2975 3012 3089 3095 3109", "structure_Å": "C1 0.00 0.00 1.98; H2 -0.50 -0.91 2.35; H3 0.94 0.14 2.56; C4 -0.92 1.19 2.04; H5 -1.64 1.14 2.87; H6 -2.11 1.11 1.27; C7 -0.29 2.54 1.95; C8 1.09 2.87 2.17; H9 1.83 2.20 2.61; C10 1.20 4.33 2.21; H11 2.07 4.84 2.63; C12 -0.11 4.89 2.07; H13 -0.40 5.86 2.48; C14 -1.07 3.79 1.87; H15 -2.07 3.84 2.31; Ru(s) 0.96 -0.28 0.08; Ru(s) -1.28 1.09 -0.23; Ru(s) 1.05 2.48 0.03; Ru(s) 0.98 5.21 0.10; Ru(s) -1.30 3.82 -0.27"}}, "run_times": ["a search for a fragment's poses with the learned potential PET-MAD (71 atoms): 630 s on 16 vCPUs (Intel Xeon).", "a search for a step's saddles with the learned potential PET-MAD (71 atoms): 402 s on 16 vCPUs (Intel Xeon).", "rev-vdW-DF2 search for a saddle and its ends in our DFT code, with the learned potential PET-MAD choosing the steps (71 atoms): 496 s on 16 vCPUs (AMD EPYC).", "rev-vdW-DF2 relaxation of a slab in our DFT code (56 atoms): 27 s on 16 vCPUs (AMD EPYC).", "rev-vdW-DF2 single point on a slab in our DFT code, with a search for lower electronic states, 3 runs (56 to 71 atoms): 19 to 393 s each on 16 vCPUs (AMD EPYC, Intel Xeon).", "r²SCAN+rVV10 single point on a slab in our DFT code, with a search for lower electronic states, 2 runs (56 to 71 atoms): 134 to 184 s each on 16 vCPUs (AMD EPYC, Intel Xeon).", "optB88-vdW single point on a slab in our DFT code, with a search for lower electronic states, 2 runs (56 to 71 atoms): 45 to 88 s each on 16 vCPUs (AMD EPYC, Intel Xeon).", "RPBE single point on a slab in our DFT code, with a search for lower electronic states, 2 runs (56 to 71 atoms): 28 to 65 s each on 16 vCPUs (AMD EPYC, Intel Xeon).", "searches for saddles and their ends with a learned potential, and not DFT (71 atoms): 15 s on one shared H100.", "rev-vdW-DF2 force constants of an adsorbate by finite differences in our DFT code, 3 runs (71 atoms): 359 to 447 s each on 16 vCPUs (AMD EPYC)."]}